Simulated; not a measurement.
{"material": "Pb(111) on AlN(11−20) (wurtzite structure)", "family": "metal films on covalent crystals", "design": {"metal": "Pb(111)", "substrate": "AlN(11-20)"}, "interface": "Pb(111) on AlN(11−20) (wurtzite structure)", "metal_structure": "fcc", "model": "A clean film on a clean face, at 0 K. It is strained to a common cell with at least six of its atoms to a layer, and never to a smaller one or a multiple of that, even where the two lattices match, so it usually meets the face at many different sites. The work of adhesion is the work to part them, or twice the metal's surface energy if that is less. The contact angle follows from it by the Young–Dupré equation.", "method": "r²SCAN+rVV10 with PAW at 450 eV, in the DFT code. The learned potential PET-MAD searched for the face's reconstruction and the film's placing, and DFT relaxed the lowest that it found, with the ceramic's lower half held and the film's outer layers rigid. There is no dipole correction. Each material's crystal and surface energy, and an insulator's band edges, were calculated once beforehand, and aren't among this design's timed runs.", "check_against_measurements": {"summary": "This method failed its check. The work of adhesion was compared with published wetting, mostly read at second hand. Nearly all is of liquid drops, whose works were divided by 0.78, the median ratio of the liquids' measured tensions to the calculated surface energies. On 27 pairs, changes were 0.65 J/m² off, where 0.45 was allowed and predicting none gives 0.61, and the values were 0.7 J/m² too high on average, perhaps because the measured faces were oxidised. Changes of metal on one crystal were 0.44 off, against 0.70, and changes of crystal 0.92, against 0.36. The angle was not scored, and the height and the barrier are unchecked. Only six of the listed crystals were compared, and no film of Sb, Bi or a compound.", "properties": {}}, "work_of_adhesion_J_per_m2": 0.65, "work_to_part_J_per_m2": 0.65, "work_to_part_before_sides_relax_J_per_m2": 1.01, "work_to_part_by_PET_MAD_J_per_m2": 0.44, "given_back_as_sides_relax_J_per_m2": {"film": 0.21, "ceramic": 0.15}, "contact_angle_degrees": 66, "metal_surface_energy_J_per_m2": 0.47, "ceramic_surface_energy_mean_of_both_faces_J_per_m2": 2.71, "first_layer_above_highest_ceramic_atom_angstrom": 2.49, "first_layer_to_nearest_ceramic_atom": {"Pb–Al": {"least_angstrom": 2.97, "mean_angstrom": 3.12, "film_atoms": 10, "film_atoms_near_the_least": 9, "near_means_within_angstrom": 0.35}, "Pb–N": {"least_angstrom": 2.54, "mean_angstrom": 2.88, "film_atoms": 10, "film_atoms_near_the_least": 7, "near_means_within_angstrom": 0.35}}, "in_the_top_angstrom_of_a_cell_of_the_bare_face": "2 N and 2 Al", "area_angstrom2": 106.9, "film_principal_strains": [0.0513, -0.0431], "angle_as_laid_between_film_shortest_in_plane_bond_and_face_shortest_repeat_degrees": 8.8, "k_mesh": [4, 2, 1], "electron_barrier_with_HSE06_edges_eV": 2.74, "ceramic_HSE06_gap_on_its_mesh_eV": 5.63, "barrier_range_over_the_middle_atoms_eV": 0.17, "barrier_definition": "The bulk's HSE06 conduction edge, lined up on the electrostatic potential at the slab's middle atoms, less the slab's r²SCAN+rVV10 Fermi level. The range is the span of those atoms' line-ups. That span is between single sites of a thin, relaxed slab, and isn't the mean's error. In 173 test designs the innermost atoms alone moved the mean by at most about 0.25 eV.", "bulk_HSE06_and_r2SCAN_edges_seconds_on_16_CPUs": 20, "structure_relaxed_by_PET_MAD": {"cell_angstrom": [[-5.374, 4.973, 0.0], [-10.749, -9.945, 0.0], [0.0, 0.0, 30.079]], "elements": ["Al", "Al", "Al", "Al", "Al", "Al", "Al", "Al", "N", "N", "N", "N", "N", "N", "N", "N", "Al", "Al", "Al", "Al", "N", "N", "N", "N", "Al", "Al", "Al", "Al", "N", "N", "N", "N", "Al", "Al", "Al", "Al", "N", "N", "N", "N", "Al", "Al", "Al", "Al", "N", "N", "N", "N", "Al", "Al", "Al", "Al", "Al", "Al", "Al", "Al", "N", "N", "N", "N", "N", "N", "N", "N", "Al", "Al", "Al", "Al", "Al", "Al", "Al", "Al", "N", "N", "N", "N", "N", "N", "N", "N", "Al", "Al", "Al", "Al", "N", "N", "N", "N", "Al", "Al", "Al", "Al", "N", "N", "N", "N", "Pb", "Pb", "Pb", "Pb", "Pb", "Pb", "Pb", "Pb", "Pb", "Pb", "Pb", "Pb", "Pb", "Pb", "Pb", "Pb", "Pb", "Pb", "Pb", "Pb", "Pb", "Pb", "Pb", "Pb", "Pb", "Pb", "Pb", "Pb", "Pb", "Pb", "Pb", "Pb", "Pb", "Pb", "Pb", "Pb", "Pb", "Pb", "Pb", "Pb"], "positions_angstrom": [[-6.111, -5.057, 5.665], [-11.485, -5.057, 5.665], [-0.736, -0.084, 5.665], [-6.111, -0.084, 5.665], [-10.015, -2.571, 5.665], [-10.015, -7.544, 5.665], [-4.64, 2.401, 5.665], [-4.64, -2.571, 5.665], [-6.269, -1.848, 5.5], [-11.644, -1.848, 5.5], [-11.644, -6.821, 5.5], [-6.269, 3.124, 5.5], [-9.856, -4.335, 5.5], [-15.23, -4.335, 5.5], [-4.481, 0.638, 5.5], [-9.856, 0.638, 5.5], [-8.949, -4.956, 6.987], [-14.324, -4.956, 6.987], [-3.575, 0.017, 6.987], [-8.949, 0.017, 6.987], [-8.956, -1.881, 7.018], [-8.956, -6.853, 7.018], [-3.582, 3.092, 7.018], [-3.582, -1.881, 7.018], [-7.175, -2.469, 6.987], [-12.549, -2.469, 6.987], [-12.549, -7.442, 6.987], [-7.175, 2.504, 6.987], [-7.168, -4.367, 7.019], [-12.542, -4.367, 7.019], [-1.794, 0.606, 7.019], [-7.168, 0.606, 7.019], [-6.27, -4.969, 8.59], [-11.645, -4.969, 8.59], [-0.896, 0.004, 8.59], [-6.27, 0.004, 8.59], [-6.27, -1.894, 8.59], [-11.645, -1.894, 8.59], [-11.645, -6.867, 8.59], [-6.27, 3.078, 8.59], [-9.853, -2.483, 8.59], [-9.853, -7.456, 8.59], [-4.479, 2.49, 8.59], [-4.479, -2.483, 8.59], [-9.853, -4.38, 8.59], [-15.228, -4.38, 8.59], [-4.479, 0.592, 8.59], [-9.853, 0.592, 8.59], [-8.951, -4.975, 10.122], [-14.332, -4.976, 10.125], [-3.585, 0.009, 10.142], [-8.951, 0.001, 10.118], [-7.169, -2.487, 10.123], [-12.542, -2.485, 10.123], [-12.54, -7.462, 10.121], [-7.168, 2.49, 10.136], [-8.956, -1.897, 10.139], [-8.96, -6.872, 10.15], [-3.591, 3.068, 10.162], [-3.585, -1.887, 10.145], [-7.166, -4.382, 10.138], [-12.539, -4.387, 10.149], [-1.784, 0.585, 10.158], [-7.158, 0.593, 10.155], [-6.272, -4.962, 11.706], [-11.624, -4.975, 11.698], [-0.889, -0.013, 11.723], [-6.269, -0.005, 11.725], [-9.856, -2.491, 11.689], [-9.841, -7.459, 11.724], [-4.496, 2.482, 11.741], [-4.497, -2.478, 11.687], [-6.278, -1.89, 11.707], [-11.623, -1.885, 11.679], [-11.622, -6.863, 11.703], [-6.28, 3.068, 11.747], [-9.851, -4.386, 11.714], [-15.234, -4.374, 11.713], [-4.48, 0.587, 11.749], [-9.87, 0.61, 11.674], [-8.835, -5.045, 13.118], [-14.22, -5.02, 13.097], [-3.517, -0.071, 13.205], [-8.913, -0.044, 13.1], [-8.974, -1.859, 13.202], [-8.888, -6.86, 13.215], [-3.558, 3.127, 13.218], [-3.594, -1.902, 13.22], [-7.276, -2.55, 13.134], [-12.547, -2.525, 13.143], [-12.659, -7.524, 13.063], [-7.262, 2.4, 13.181], [-7.177, -4.35, 13.206], [-12.531, -4.358, 13.209], [-1.81, 0.617, 13.215], [-7.203, 0.577, 13.235], [-20.201, -4.508, 16.122], [-17.699, -7.21, 16.16], [-17.708, -10.572, 15.523], [-20.862, -8.016, 15.149], [-21.233, -11.748, 15.289], [-22.329, -14.968, 15.418], [-24.341, -9.066, 16.093], [-24.992, -12.264, 15.718], [-14.604, -6.242, 15.876], [-17.002, -3.991, 15.546], [-19.259, -3.137, 18.889], [-16.636, -5.575, 18.858], [-17.178, -9.109, 18.815], [-19.912, -6.724, 18.567], [-20.366, -10.242, 18.215], [-20.984, -13.572, 18.758], [-23.138, -7.572, 18.818], [-23.548, -11.055, 18.806], [-24.179, -14.514, 18.728], [-26.83, -12.034, 18.768], [-12.712, -6.371, 21.719], [-15.399, -3.885, 21.719], [-15.937, -7.366, 21.719], [-18.624, -4.879, 21.719], [-19.161, -8.36, 21.719], [-19.699, -11.841, 21.719], [-21.848, -5.874, 21.719], [-22.386, -9.355, 21.719], [-22.923, -12.836, 21.719], [-25.611, -10.349, 21.719], [-20.594, -4.382, 24.579], [-17.907, -6.868, 24.579], [-18.445, -10.349, 24.579], [-21.132, -7.863, 24.579], [-21.669, -11.344, 24.579], [-22.207, -14.824, 24.579], [-24.357, -8.857, 24.579], [-24.894, -12.338, 24.579], [-14.683, -5.874, 24.579], [-17.37, -3.387, 24.579]]}, "structure_relaxed_by_DFT": {"cell_angstrom": [[-5.374, 4.973, 0.0], [-10.749, -9.945, 0.0], [0.0, 0.0, 30.079]], "elements": ["Al", "Al", "Al", "Al", "Al", "Al", "Al", "Al", "N", "N", "N", "N", "N", "N", "N", "N", "Al", "Al", "Al", "Al", "N", "N", "N", "N", "Al", "Al", "Al", "Al", "N", "N", "N", "N", "Al", "Al", "Al", "Al", "N", "N", "N", "N", "Al", "Al", "Al", "Al", "N", "N", "N", "N", "Al", "Al", "Al", "Al", "Al", "Al", "Al", "Al", "N", "N", "N", "N", "N", "N", "N", "N", "Al", "Al", "Al", "Al", "Al", "Al", "Al", "Al", "N", "N", "N", "N", "N", "N", "N", "N", "Al", "Al", "Al", "Al", "N", "N", "N", "N", "Al", "Al", "Al", "Al", "N", "N", "N", "N", "Pb", "Pb", "Pb", "Pb", "Pb", "Pb", "Pb", "Pb", "Pb", "Pb", "Pb", "Pb", "Pb", "Pb", "Pb", "Pb", "Pb", "Pb", "Pb", "Pb", "Pb", "Pb", "Pb", "Pb", "Pb", "Pb", "Pb", "Pb", "Pb", "Pb", "Pb", "Pb", "Pb", "Pb", "Pb", "Pb", "Pb", "Pb", "Pb", "Pb"], "positions_angstrom": [[-6.111, -5.057, 5.665], [-11.485, -5.057, 5.665], [-0.736, -0.084, 5.665], [-6.111, -0.084, 5.665], [-10.015, -2.571, 5.665], [-10.015, -7.544, 5.665], [-4.64, 2.401, 5.665], [-4.64, -2.571, 5.665], [-6.269, -1.848, 5.5], [-11.644, -1.848, 5.5], [-11.644, -6.821, 5.5], [-6.269, 3.124, 5.5], [-9.856, -4.335, 5.5], [-15.23, -4.335, 5.5], [-4.481, 0.638, 5.5], [-9.856, 0.638, 5.5], [-8.949, -4.956, 6.987], [-14.324, -4.956, 6.987], [-3.575, 0.017, 6.987], [-8.949, 0.017, 6.987], [-8.956, -1.881, 7.018], [-8.956, -6.853, 7.018], [-3.582, 3.092, 7.018], [-3.582, -1.881, 7.018], [-7.175, -2.469, 6.987], [-12.549, -2.469, 6.987], [-12.549, -7.442, 6.987], [-7.175, 2.504, 6.987], [-7.168, -4.367, 7.019], [-12.542, -4.367, 7.019], [-1.794, 0.606, 7.019], [-7.168, 0.606, 7.019], [-6.27, -4.969, 8.59], [-11.645, -4.969, 8.59], [-0.896, 0.004, 8.59], [-6.27, 0.004, 8.59], [-6.27, -1.894, 8.59], [-11.645, -1.894, 8.59], [-11.645, -6.867, 8.59], [-6.27, 3.078, 8.59], [-9.853, -2.483, 8.59], [-9.853, -7.456, 8.59], [-4.479, 2.49, 8.59], [-4.479, -2.483, 8.59], [-9.853, -4.38, 8.59], [-15.228, -4.38, 8.59], [-4.479, 0.592, 8.59], [-9.853, 0.592, 8.59], [-8.952, -4.97, 10.13], [-14.334, -4.974, 10.129], [-3.587, 0.011, 10.149], [-8.953, 0.004, 10.126], [-7.167, -2.485, 10.133], [-12.542, -2.481, 10.13], [-12.543, -7.459, 10.13], [-7.169, 2.492, 10.145], [-8.955, -1.895, 10.13], [-8.959, -6.867, 10.132], [-3.593, 3.071, 10.146], [-3.586, -1.886, 10.136], [-7.167, -4.38, 10.122], [-12.544, -4.382, 10.132], [-1.789, 0.589, 10.142], [-7.159, 0.594, 10.143], [-6.276, -4.957, 11.703], [-11.633, -4.963, 11.691], [-0.898, 0.005, 11.721], [-6.274, 0.003, 11.73], [-9.851, -2.485, 11.698], [-9.845, -7.448, 11.712], [-4.496, 2.493, 11.736], [-4.494, -2.467, 11.697], [-6.276, -1.882, 11.7], [-11.621, -1.881, 11.673], [-11.625, -6.85, 11.685], [-6.281, 3.082, 11.732], [-9.859, -4.38, 11.699], [-15.244, -4.362, 11.686], [-4.485, 0.597, 11.735], [-9.874, 0.618, 11.663], [-8.858, -5.04, 13.139], [-14.239, -4.978, 13.11], [-3.52, -0.041, 13.222], [-8.923, -0.024, 13.117], [-8.971, -1.846, 13.198], [-8.894, -6.858, 13.186], [-3.562, 3.158, 13.191], [-3.586, -1.878, 13.216], [-7.266, -2.54, 13.154], [-12.547, -2.507, 13.16], [-12.641, -7.474, 13.104], [-7.25, 2.421, 13.201], [-7.198, -4.34, 13.171], [-12.531, -4.342, 13.192], [-1.817, 0.655, 13.195], [-7.207, 0.596, 13.221], [-20.219, -4.523, 16.104], [-17.591, -7.192, 16.12], [-17.792, -10.557, 15.601], [-20.806, -7.952, 15.223], [-21.22, -11.645, 15.373], [-22.248, -15.016, 15.396], [-24.421, -9.05, 16.119], [-24.907, -12.302, 15.781], [-14.512, -6.285, 15.836], [-16.988, -3.977, 15.561], [-19.271, -3.065, 18.83], [-16.67, -5.509, 18.764], [-17.151, -9.138, 18.747], [-19.901, -6.802, 18.472], [-20.338, -10.227, 18.488], [-21.036, -13.541, 18.677], [-23.139, -7.558, 18.804], [-23.542, -11.025, 18.768], [-24.206, -14.524, 18.678], [-26.804, -12.043, 18.689], [-12.692, -6.393, 21.562], [-15.379, -3.906, 21.562], [-15.917, -7.387, 21.562], [-18.604, -4.901, 21.562], [-19.141, -8.382, 21.562], [-19.679, -11.863, 21.562], [-21.829, -5.896, 21.562], [-22.366, -9.376, 21.562], [-22.904, -12.857, 21.562], [-25.591, -10.371, 21.562], [-20.575, -4.404, 24.422], [-17.887, -6.89, 24.422], [-18.425, -10.371, 24.422], [-21.112, -7.884, 24.422], [-21.65, -11.365, 24.422], [-22.187, -14.846, 24.422], [-24.337, -8.879, 24.422], [-24.874, -12.36, 24.422], [-14.663, -5.896, 24.422], [-17.35, -3.409, 24.422]]}, "run_times": ["search of a film's placings with PET-MAD (136 atoms): 148 s on 16 vCPUs (AMD EPYC).", "r²SCAN+rVV10 relaxation of a slab, 5 runs (40 to 136 atoms): 62 to 514 s each on 16 vCPUs (AMD EPYC, Intel Xeon).", "r²SCAN+rVV10 levels of a slab (136 atoms): 108 s on 16 vCPUs (Intel Xeon)."]}